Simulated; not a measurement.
{"formula": "MgS", "space_group": "Fm-3m", "property": "relaxed structure and ground state", "method": {"name": "PBE0", "program": "dft", "in_general": "The crystal is relaxed with density functional theory in a plane-wave PAW code, using PBE0, a hybrid functional with a quarter of exact exchange, with spin. DFT starts from a learned potential's guess (PET-MAD or PET-OMat) where that lies near the starting structure, and from the starting structure too where the guess goes far. A few collinear magnetic orders are tried wherever a moment survives, and the relaxation keeps the starting symmetry unless such an order lowers it. All this is at 0 K, for perfectly ordered crystals, without zero-point energy, spin–orbit coupling, a Hubbard U or long-range dispersion forces. Here r²SCAN relaxes each crystal first and searches its magnetic orders. PBE0 then relaxes it again on a coarser k-mesh, and its energy is corrected to the usual mesh by the change that r²SCAN shows between the two. In HSE06, where we tested it, that leaves an error of about 2 meV per atom in an insulator, and up to 20 in a metal. Where both functionals give a crystal no moments and a gap of over 0.15 eV, and r²SCAN shows that the coarser mesh displaces its structure, that is corrected in the same way."}, "structure": {"cell": {"a": 5.197}, "sites": [["Mg", "4a", 0, 0, 0], ["S", "4b", 0.5, 0.5, 0.5]], "relaxed_in": "PBE0", "starting_structure": "a measured one from the Crystallography Open Database", "before_relaxation": {"space_group": "Fm-3m", "cell": {"a": 5.203}, "sites": [["Mg", "4a", 0, 0, 0], ["S", "4b", 0.5, 0.5, 0.5]]}}, "values": {"volume_Å3_per_atom": 17.55, "density_g_per_cm3": 2.67, "formation_energy_eV_per_atom": -1.604, "band_gap_eV": 4.54, "least_direct_gap_eV": 5.57, "magnetic_order": "none"}, "measured": ["Measured at an unlisted temperature: a = 5.203 Å (Wyckoff, Crystal Structures, volume 1, 1963; COD 9008672). The relaxed volume is 0.3% smaller."], "notes_on_the_results": {"notes": ["Relaxed MgS: space group Fm-3m, 2 atoms in the primitive cell, 17.55 Å³ per atom, 2.67 g/cm³", "Neighbours: Mg has 6 S at 2.60 Å [MgS₆ octahedron]. S has 6 Mg at 2.60 Å. The shortest Mg–Mg distance is 3.67 Å.", "Formation energy: −1.604 eV per atom, from hcp Mg (space group P6_3/mmc) and orthorhombic S₈ (space group Fddd).", "Magnetism: no moments.", "r²SCAN had relaxed the crystal to 17.62 Å³ per atom.", "Band gap (PBE0): 4.54 eV, indirect, from Γ to X. The least direct gap is 5.57 eV, at Γ. On this structure r²SCAN's gap is 3.47 eV, and its least direct gap is 4.67 eV."]}, "run_times": {"this_calculation": ["r²SCAN single point, 4 runs (2 atoms): from 1 s (5×5×5 k-mesh) to 2 s (1,024 k-points) on 4 vCPUs, summing to 7 s.", "r²SCAN relaxation (2 atoms, 6×6×6 k-mesh, 3 steps): 2 s on 4 vCPUs (Intel Xeon).", "PBE0 relaxation (2 atoms, 5×5×5 k-mesh, 3 steps): 5 s on 16 vCPUs (Intel Xeon).", "r²SCAN single point with band energies, 3 runs (2 atoms, 6×6×6 k-mesh): from 1 s (bands at 18 k-points) to 3 s (bands at 11 k-points) on 4 vCPUs (Intel Xeon), summing to 7 s.", "PBE0 single point with band energies (2 atoms, 5×5×5 k-mesh, bands at 3 k-points): 10 s on 16 vCPUs (Intel Xeon).", "Together these used 5.1 vCPU-minutes."]}}